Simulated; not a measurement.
{"formula": "HfCrP", "space_group": "Pnma", "property": "magnetic moments under pressure", "method": {"name": "r²SCAN, from cells of slightly less and more volume with the shape and atoms relaxed, at 0 K", "program": "dft", "known_error": "In our tests of r²SCAN on three strongly magnetic metals, the net moment's fall with pressure was within 12% of the measured one in two of them, but three times too small in YFe₂, and in 29 crystals whose d ln m/d ln V was 1 or more, another meta-GGA found no magnetic order in half, and typically differed by a factor of two in the rest."}, "notes": ["r²SCAN can give V, Cr or Mn moments that are too large, or that the real metal lacks, and may then make it far too soft. In one test, on ten metals in which a third or more of the atoms were of those elements and had at least 1 μB, three bulk moduli were 24 to 43% below the measured ones, and the rest within 18%.", "The values leave out spin–orbit coupling.", "The remaining notes are on the crystal's structure and ground state.", "r²SCAN puts the magnetic metals Cr, Fe and Co too low in energy beside many of their compounds, so one that has been made can seem unstable, most of all where that element is among its competing phases.", "r²SCAN can give a metal moments that are too large, or that the real one lacks, and can choose the wrong order."], "values": {"log_moment_slope_with_log_volume": 1.78, "hydrostatic_bulk_modulus_GPa": 158}, "structure": {"cell": {"a": 6.36, "b": 3.693, "c": 7.58}, "sites": [["Hf", "4c", 0.0289, 0.25, 0.173], ["Cr", "4c", 0.1379, 0.25, 0.5568], ["P", "4c", 0.2665, 0.25, 0.865]], "relaxed_in": "r²SCAN", "starting_structure": "a calculated one from the Materials Cloud three-dimensional crystals database, as copied in the data set Massive Atomic Diversity"}, "ground_state": {"method": "r²SCAN", "program": "dft", "energy_above_hull_meV_per_atom": 11, "magnetic_order": "antiferromagnetic"}, "notes_on_the_results": {"notes": ["With 2% less and more volume (steps of 0.02 in ln V), and the shape and atoms relaxed, in the same magnetic order, the pressure changes by +3.29 and −3.01 GPa, which is a bulk modulus of 158 GPa. Each 1% of volume changes a by 0.33%, b by 0.29% and c by 0.38%.", "The integral of the spin density's size, which is 1.02 μB per atom, changes by −3.65% when squeezed and by +3.48% when stretched, so d ln m/d ln V is 1.78."]}, "run_times": {"this_property": ["r²SCAN relaxation in a fixed cell, 6 runs (12 atoms, 480 k-points, spin-polarised): from 44 s (1 step) to 83 s (4 steps) on 16 vCPUs (AMD EPYC), summing to 6.3 min."]}}